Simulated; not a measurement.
{"formula": "LaPdBi", "space_group": "P6_3/mmc", "property": "orbital make-up of the electronic states", "method": {"name": "r²SCAN+rVV10, with Löwdin's projections of the states", "program": "our DFT code", "known_error": "In our tests on 61 crystals, our DFT code and VASP agreed within 0.05 eV on a centre and 1 point on a share nine times in ten, but another choice of orbitals often changes a share by 10 to 60% of itself, and typically moves a centre by 0.1 eV, or by 0.3 for an early metal's d and 0.7 for a metal's p."}, "notes": ["Our DFT code projects the states on free atoms' orbitals, made orthogonal by Löwdin's method, and our own script averages over energy, so counts and shares are approximate.", "A shell's centre is the mean energy of the middle 80% of its filled states, over all its element's atoms, and its marks are the means around their 10% and 90% points. Its count includes its share of the bonds, so a formally empty shell has one too.", "Energies are from the Fermi level, and states are counted down to −12 eV, or −17 for La 5d, Bi 6s and Bi 6p. A shell may have gaps between its marks, so its centre is a mean and needn't be a level. Weight in a distant band can pull a mark far out, and the centre too.", "Densities of states are of both spins, and are converged to about 5%, except beside narrow peaks and in dips. Those at the Fermi level are averaged over about 0.1 eV, so beside a steep edge they take in its tail.", "The rest of the states lies in shells that aren't named, such as most elements' outer s, or in no orbital, as between the atoms. Most metals' empty p shells aren't projected on, so their neighbours' counts and shares take in part of that weight.", "The d shell of La is wide enough to take in part of the neighbours' states, so its weight in the filled states and at the Fermi level can be too high.", "The f shell of La is empty in the free atom, so its count is mixed in from other states, and its weight in the filled states and at the Fermi level depends much on the projection.", "These states are calculated without spin–orbit coupling, which would split Bi 6p."], "caution": "Some of these results are doubtful; see the notes after them.", "structure": {"cell": {"a": 4.723, "c": 8.166}, "sites": [["La", "2a", 0, 0, 0], ["Pd", "2c", "1/3", "2/3", 0.25], ["Bi", "2d", "1/3", "2/3", 0.75]], "relaxed_in": "r²SCAN+rVV10", "starting_structure": "a calculated one from the Open Quantum Materials Database"}, "values": {"filled_shells": {"La 5d": {"electrons_per_atom": 2.0, "centre_eV": -2.83, "lower_mark_eV": null, "upper_mark_eV": -1.1}, "La 4f": {"electrons_per_atom": 0.2, "centre_eV": -2.01, "lower_mark_eV": -4.4, "upper_mark_eV": -0.8}, "Pd 4d": {"electrons_per_atom": 9.4, "centre_eV": -3.32, "lower_mark_eV": -4.5, "upper_mark_eV": -2.0}, "Bi 6s": {"electrons_per_atom": 1.6, "centre_eV": -11.54, "lower_mark_eV": -11.8, "upper_mark_eV": -9.1}, "Bi 6p": {"electrons_per_atom": 3.6, "centre_eV": -3.03, "lower_mark_eV": -4.9, "upper_mark_eV": -1.1}}, "states_at_the_fermi_level_per_eV_per_atom": 0.12, "mean_states_per_eV_per_atom_in_ranges_from_the_fermi_level": {"−1.5 to 0 eV": 0.48, "−0.3 to 0 eV": 0.043, "0 to 0.3 eV": 0.89, "0 to 1.5 eV": 1.13}, "shares_at_the_fermi_level_percent": {"La 5d": 67, "Pd 4d": 15, "Bi 6p": 6, "La 4f": 4, "Bi 6s": 1, "the rest": 7}, "states_at_the_fermi_level_per_eV_per_atom_of_its_element": {"La 5d": 0.24, "La 4f": 0.013, "Pd 4d": 0.053, "Bi 6s": 0.005, "Bi 6p": 0.022}}, "ground_state": {"method": "r²SCAN+rVV10", "program": "our DFT code", "energy_above_hull_meV_per_atom": 63, "magnetic_order": "none"}, "notes_on_the_results": {"notes": ["Part of La 5d lies far down, among the s bands, which pull its lower mark down to −7.5 eV, so that isn't given as a value.", "Averaged over about 0.1 eV, the curve that gives the ranges' means has 0.215 at its own Fermi level, so the figures at the Fermi level depend much on how the states are smeared and sampled.", "Within 1.5 eV of the Fermi level the density of states, per eV and atom and averaged over about 0.1 eV, is highest (6.41) at the upper end of that range. Within 1.5 eV of the Fermi level it is lowest (0.040) at −0.15 eV.", "The remaining notes are on the crystal's structure and ground state.", "The crystal lies 63 meV per atom above another structure of this formula, one from the Materials Project in space group F-43m.", "Spin–orbit coupling takes the ground state's density of states at the Fermi level from 0.12 to 0.15 per eV per atom."]}, "run_times": {"this_property": ["Our DFT code, r²SCAN+rVV10 single point with density of states (6 atoms, 405 k-points, 2,048-point k-mesh for the density of states): 7 s on 16 vCPUs (AMD EPYC)."]}}